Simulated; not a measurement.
{"formula": "C16H13N3O4S2", "space_group": "P-1", "property": "orbital make-up of the electronic states", "method": {"name": "r²SCAN+rVV10, with Löwdin's projections of the states", "program": "our DFT code", "known_error": "In our tests on 61 crystals, our DFT code and VASP agreed within 0.05 eV on a centre and 1 point on a share nine times in ten, but another choice of orbitals often changes a share by 10 to 60% of itself, and typically moves a centre by 0.1 eV, or by 0.3 for an early metal's d and 0.7 for a metal's p."}, "notes": ["Our DFT code projects the states on free atoms' orbitals, made orthogonal by Löwdin's method, and our own script averages over energy, so counts and shares are approximate.", "A shell's centre is the mean energy of the middle 80% of its filled states, over all its element's atoms, and its marks are the means around their 10% and 90% points. Its count includes its share of the bonds, so a formally empty shell has one too.", "Energies are from the valence-band top, and states are counted down to −12 eV. A shell may have gaps between its marks, so its centre is a mean and needn't be a level. Weight in a distant band can pull a mark far out, and the centre too.", "The shares of the highest filled and the lowest empty state are means over any states that are degenerate with them. Those within 0.3 eV can differ, since a flatter band nearby can outweigh that state.", "The rest of the states lies in shells that aren't named, such as most elements' outer s, or in no orbital, as between the atoms.", "The remaining notes are on the crystal's structure and ground state.", "In a crystal of molecules, the gap in r²SCAN+rVV10 was typically 35 to 45% narrower than by G₀W₀ in our tests."], "caution": "Some of these results are doubtful; see the notes after them.", "structure": {"cell": {"a": 8.064, "b": 8.107, "c": 12.868, "alpha": 98.53, "beta": 108.32, "gamma": 100.8}, "sites": [["C", "2i", 0.0097, 0.3995, 0.2818], ["C", "2i", 0.1546, 0.7517, 0.7715], ["C", "2i", 0.2157, 0.2521, 0.2239], ["C", "2i", 0.2265, 0.4869, 0.1056], ["C", "2i", 0.2353, 0.3263, 0.1291], ["C", "2i", 0.2411, 0.3029, 0.4162], ["C", "2i", 0.2496, 0.5194, 0.007], ["C", "2i", 0.272, 0.2061, 0.0554], ["C", "2i", 0.2717, 0.8186, 0.4092], ["C", "2i", 0.2832, 0.3961, 0.9341], ["C", "2i", 0.2839, 0.7727, 0.5111], ["C", "2i", 0.297, 0.2359, 0.9582], ["C", "2i", 0.4104, 0.8149, 0.3669], ["C", "2i", 0.4203, 0.2664, 0.4636], ["C", "2i", 0.4403, 0.2303, 0.5686], ["C", "2i", 0.4375, 0.7309, 0.576], ["H", "2i", 0.0089, 0.4741, 0.3591], ["H", "2i", 0.0168, 0.4854, 0.2251], ["H", "2i", 0.1553, 0.8219, 0.8509], ["H", "2i", 0.1597, 0.8414, 0.7166], ["H", "2i", 0.153, 0.857, 0.3628], ["H", "2i", 0.1722, 0.772, 0.5408], ["H", "2i", 0.2024, 0.586, 0.1611], ["H", "2i", 0.2418, 0.6439, 0.988], ["H", "2i", 0.2761, 0.7042, 0.7885], ["H", "2i", 0.3013, 0.4244, 0.8581], ["H", "2i", 0.3275, 0.1408, 0.9032], ["H", "2i", 0.4046, 0.8491, 0.2878], ["H", "2i", 0.4427, 0.6965, 0.6547], ["O", "2i", 0.1338, 0.8752, 0.042], ["O", "2i", 0.1471, 0.1159, 0.6187], ["O", "2i", 0.3096, 0.4215, 0.6895], ["O", "2i", 0.4582, 0.9946, 0.1475], ["N", "2i", 0.1455, 0.3085, 0.4808], ["N", "2i", 0.18, 0.3412, 0.3124], ["N", "2i", 0.2311, 0.0957, 0.2229], ["S", "2i", 0.2532, 0.2665, 0.6025], ["S", "2i", 0.2788, 0.0208, 0.1111]], "relaxed_in": "r²SCAN+rVV10", "starting_structure": "a measured one from the Crystallography Open Database"}, "values": {"filled_shells": {"C 2p": {"electrons_per_atom": 2.8, "centre_eV": -4.43, "lower_mark_eV": -9.3, "upper_mark_eV": -0.8}, "H 1s": {"electrons_per_atom": 0.7, "centre_eV": -5.0, "lower_mark_eV": -9.7, "upper_mark_eV": -2.4}, "O 2p": {"electrons_per_atom": 4.8, "centre_eV": -3.1, "lower_mark_eV": -6.4, "upper_mark_eV": -1.1}, "N 2p": {"electrons_per_atom": 3.5, "centre_eV": -3.73, "lower_mark_eV": -9.3, "upper_mark_eV": -0.4}, "S 3p": {"electrons_per_atom": 1.6, "centre_eV": -6.98, "lower_mark_eV": -10.3, "upper_mark_eV": -3.8}}, "shares_within_0.3_eV_of_the_valence_band_top_percent": {"C 2p": 57, "N 2p": 31, "O 2p": 10, "H 1s": 1, "the rest": 1}, "shares_within_0.3_eV_of_the_conduction_band_bottom_percent": {"C 2p": 64, "N 2p": 23, "O 2p": 7, "S 3p": 3, "the rest": 4}, "shares_of_the_highest_filled_state_percent": {"C 2p": 59, "N 2p": 29, "O 2p": 10, "H 1s": 1, "the rest": 1}, "shares_of_the_lowest_empty_state_percent": {"C 2p": 63, "N 2p": 22, "O 2p": 7, "S 3p": 4, "the rest": 5}}, "ground_state": {"method": "r²SCAN+rVV10", "program": "our DFT code", "energy_above_hull_meV_per_atom": 284, "magnetic_order": "none"}, "notes_on_the_results": {"notes": ["What a shell has below the lowest energy that is counted, as in the 2s bands of N, O and F, is left out, so its count can be short. That limit may run through a band here, so the marks and centres of S 3p may depend on it."]}, "run_times": {"this_property": ["Our DFT code, r²SCAN+rVV10 single point with density of states (76 atoms, 48 k-points, 280-point k-mesh for the density of states): 5.3 min on 16 vCPUs (Intel Xeon)."]}}